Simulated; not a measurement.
{"formula": "ZrGeAs", "space_group": "P4/nmm", "property": "optical response and colour of a metal", "method": {"name": "r²SCAN", "program": "dft", "known_error": "In our tests on 21 metals, its reflectance near 633 nm missed the measured one by 4 percentage points in the median, but by 19 to 28 in copper, TiN and AuAl₂, and in an earlier test by 38 in VN."}, "notes": ["The spectrum is that of independent particles, without local fields or spin–orbit coupling. The free electrons' damping isn't calculated, but taken as 0.1 eV. The transitions between bands are smeared by 0.1 eV, and their lifetimes, which would smooth peaks and dips, are left out.", "A reflectance is a flat surface's at normal incidence, and the colour is that of its mirror reflection in daylight. They and ε are means over polarisations. The film is free-standing and has that mean ε, and the sunlight is AM1.5G. The sphere is far smaller than the wavelength, and a value for a range is a mean over photon energy.", "The lowest plasmon is taken as the first energy at which ε₁ rises through zero with an ε₂ under 2, or under 5 if that zero is sharp. The strongest peak of energy loss can lie far higher. Over 8 eV ε₁ often grazes zero, so the plasmon can be many eV wide, and another zero could have counted. Its energy hasn't been tested against measurement."], "caution": "The crystal's structure or ground state is in some doubt; see the notes after the results.", "values": {"unscreened_plasma_energy_of_free_electrons_eV": 5.06, "least_unscreened_plasma_energy_over_polarisations_eV": 2.34, "polarisation_of_plasmon_and_onset": "across c", "lowest_plasmon_eV": 18.36, "interband_onset_eV": null, "reflectance_percent": {"450 nm": 47, "550 nm": 50, "633 nm": 45, "650 nm": 45}, "permittivity_at_633_nm": {"ε1": 10, "ε2": 15}, "interband_ε2": {"0.5 eV": 27, "0.75 eV": 24, "1 eV": 17, "1.25 eV": 13, "1.5 eV": 11, "2 eV": 15, "3 eV": 19, "5 eV": 16}, "colour_CIELAB": {"L*": 75, "a*": -4, "b*": 1, "C*": 4}, "sunlight_absorbed_by_an_opaque_piece_percent": 47, "daylight_through_a_10_nm_film_percent": 24, "width_of_hyperbolic_range_eV": 0.08, "absorption_of_a_small_sphere_in_water_um2_per_um3": {"400 to 700 nm": 10, "700 to 1350 nm": 6.6}, "mean_interband_ε2_from_800_to_2500_nm": 18}, "structure": {"origin_choice": 2, "cell": {"a": 3.687, "c": 8.354}, "sites": [["Zr", "2c", 0.25, 0.25, 0.2704], ["Ge", "2a", 0.75, 0.25, 0], ["As", "2c", 0.25, 0.25, 0.6181]], "relaxed_in": "r²SCAN", "starting_structure": "a calculated one from the Alexandria database"}, "ground_state": {"method": "r²SCAN", "program": "dft", "energy_above_hull_meV_per_atom": 73, "magnetic_order": "none"}, "notes_on_the_results": {"notes": ["The free electrons' plasma energy is 5.06 eV (6.0 across c and 2.3 along c). The plasmon is given for light polarised across c, where the crystal conducts best. That polarisation's ε₁ first rises through zero at 1.50 eV, but with an ε₂ of 10 that is too damped to count as a plasmon. The lowest zero that is sharp, or has little loss, is the plasmon at 18.36 eV.", "Up to 8 eV, the mean ε₂ of the transitions between bands has a local peak of 20 at 3.3 eV. For light polarised across c, the ε₂ of the transitions between bands is already over 1 at 0.3 eV, the lowest energy that is looked at, so no onset is given. A clear window, in which it stays under 1 just above the plasmon, is looked for only where the plasmon lies under 5 eV.", "At 633 nm, depending on the polarisation, it reflects 46% across c and 44% along c, a contrast of 2 points.", "Between 0.5 and 5 eV, a small sphere of it in water absorbs with its most prominent peak at 1.46 eV, where its cross-section for each volume is 11 μm² per μm³ and ε is −1.9 + 11i for the polarisation that absorbs most. By 5 eV that cross-section has risen further, to 34. The sphere's plasmon needs ε₁ near −3.5 and a small ε₂.", "From 0.93 eV to 1.01 eV the crystal is hyperbolic: ε₁ is negative for one polarisation and positive for another, and in both larger in size than ε₂. The loss matters least at 0.97 eV, where ε is −25 + 23i across c and 14 + 13i along c. Its lower end is set by the positive ε₁, and just beyond it ε is 13 + 13i along c. Its upper end is set by the negative ε₁, and just beyond it ε is −22 + 22i across c.", "The remaining notes are on the crystal's structure and ground state.", "Learned potentials relaxed some other structures of this formula and put them higher, and DFT didn't calculate them, so one may still be lower."]}, "run_times": {"this_property": ["r²SCAN single point with independent-particle optics (6 atoms, 576 k-points, 86 bands, k·p interpolation between the k-points): 29 s on 4 vCPUs (AMD EPYC)."]}}